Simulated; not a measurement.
{"material": "amorphous Ge₃₆As₂₀Se₄₄", "nominal_atomic_percent": {"As": 20.0, "Ge": 36.0, "Se": 44.0}, "how_its_cells_were_made": "A learned potential (a NEP) cooled 6 melts of about 100 atoms (starting temperature 1200 K) at 0.7 K/ps, under 0.3 GPa, and another, PET-MAD, annealed them. VASP, in r²SCAN+rVV10 without spin, then relaxed each glass's atoms and volume at 0 K. The melts were cooled under a load, which was chosen to bring six trial glasses near their measured densities. So fast a quench leaves more disorder than a real glass has, and the composition may really crystallise or unmix.", "cell": "Number 1 of 6. One cell's values scatter about the glass's.", "atoms_in_the_cell": {"As": 20, "Ge": 36, "Se": 44}, "structure": {"method": "A learned potential's quench, last relaxed in r²SCAN+rVV10 by our DFT code.", "cubic_cell_side_angstrom": 13.961, "positions_angstrom": {"As": [[12.2, 10.0, 5.77], [9.51, 7.67, 3.52], [0.52, 5.91, 1.96], [11.3, 12.54, 11.98], [0.7, 1.74, 7.85], [8.16, 2.66, 13.73], [12.77, 1.15, 4.48], [5.72, 2.9, 0.21], [11.26, 9.41, 3.54], [4.41, 4.71, 3.49], [11.69, 3.78, 6.8], [12.45, 7.26, 1.27], [12.9, 3.6, 4.61], [8.42, 3.8, 3.76], [1.73, 0.6, 9.78], [11.02, 1.45, 7.03], [5.54, 1.52, 2.28], [13.72, 1.38, 2.21], [10.92, 5.77, 2.59], [0.39, 0.03, 6.01]], "Ge": [[4.32, 6.12, 10.59], [7.84, 0.96, 1.58], [9.44, 6.99, 5.91], [3.67, 7.93, 3.5], [0.94, 5.14, 11.6], [4.15, 0.44, 9.33], [7.43, 0.9, 11.76], [0.38, 13.01, 1.6], [7.12, 9.38, 3.57], [0.63, 6.39, 4.41], [3.76, 10.39, 8.5], [2.27, 4.22, 8.43], [13.78, 12.01, 12.5], [0.9, 12.33, 9.22], [9.2, 4.84, 0.96], [7.62, 10.01, 1.14], [5.62, 1.43, 6.0], [9.5, 4.48, 5.97], [5.5, 5.05, 1.3], [10.56, 8.83, 7.18], [4.38, 10.31, 0.79], [12.04, 2.31, 11.22], [6.09, 3.04, 4.14], [2.39, 8.13, 8.66], [10.95, 11.53, 0.27], [2.26, 0.08, 4.4], [2.5, 7.29, 1.4], [7.26, 12.5, 0.84], [10.14, 5.54, 12.63], [12.46, 1.16, 8.96], [9.97, 11.48, 3.8], [8.74, 1.67, 7.87], [5.17, 12.18, 11.65], [6.9, 9.11, 7.76], [7.03, 6.46, 10.07], [13.76, 7.3, 8.06]], "Se": [[1.84, 11.43, 7.27], [8.84, 10.45, 7.55], [7.31, 6.91, 6.99], [8.78, 7.23, 11.6], [4.78, 12.68, 0.84], [3.91, 6.27, 8.09], [1.96, 8.24, 5.1], [3.14, 3.92, 10.86], [1.18, 4.23, 5.37], [11.15, 12.22, 5.68], [7.64, 11.8, 3.98], [13.26, 10.86, 0.71], [5.12, 9.98, 6.49], [12.51, 12.71, 9.06], [3.71, 5.87, 13.88], [6.26, 8.85, 10.01], [1.12, 10.71, 10.97], [5.45, 12.45, 9.04], [10.63, 13.04, 2.04], [6.0, 9.18, 13.49], [7.69, 12.43, 12.33], [9.78, 9.46, 0.2], [2.21, 9.44, 0.35], [4.43, 13.48, 5.18], [2.49, 7.71, 11.05], [5.41, 6.67, 4.45], [11.18, 0.75, 12.93], [1.63, 11.96, 3.32], [7.39, 6.45, 1.02], [10.42, 4.0, 10.76], [11.68, 8.06, 9.13], [4.78, 0.78, 11.63], [2.09, 1.65, 2.56], [0.03, 2.84, 12.31], [12.32, 6.57, 12.93], [8.76, 0.34, 9.82], [1.45, 13.45, 13.46], [9.4, 1.65, 3.3], [12.68, 6.89, 5.7], [7.62, 0.22, 6.34], [4.87, 2.34, 8.07], [13.92, 5.08, 9.21], [4.61, 10.1, 3.19], [8.0, 3.91, 7.77]]}}, "density": {"method": "The volume that VASP's r²SCAN+rVV10 gave after the learned potential's quench.", "known_error": "It was about 4% under the measured density in 32 chalcogenide glasses and films.", "g_per_cm3": 4.63}, "thermal_conductivity": {"method": "Calculated by the harmonic theory of Allen and Feldman, in r²SCAN+rVV10 without spin, by our plane-wave PAW DFT code. That relaxed the cell's atoms again at its volume, to 0.003 eV/Å, and found its force constants by perturbation theory, at 300 eV and Γ. They were interpolated to 4×4×4 wavevectors, with the long-ranged forces of the Born charges. A mode's diffusivity sums its couplings to the others by the heat flux, and we gave that sum's delta function a Gaussian's standard deviation of 0.43 meV, which is four spacings of the lower half of the modes. The modes have Bose–Einstein statistics, and the structure is frozen at every temperature. Anharmonicity, the long free paths of sound waves, any electrons' heat and a film's interfaces are left out.", "known_error": "It usually reads low, and it failed its check on changes. For about 35 chalcogenide glasses and films at room temperature, it gave a median of about 0.75 of the measured value, and 0.6 to 1.15 for eight in ten. Most bulk selenides read about 0.7, as did Ge₂Sb₂Te₅, the best-measured film, while one laboratory's films and two Te-rich glasses mostly read high. It followed the changes among bulk Ge–Ga–Se glasses, but among like tellurides it did worse than assuming none. Other temperatures are unchecked, and many such glasses soften or crystallise below 600 K.", "at_300_k_w_per_m_k": 0.181, "along_x_y_and_z_at_300_k_w_per_m_k": [0.199, 0.168, 0.178], "by_temperature_w_per_m_k": {"100 K": 0.16, "150 K": 0.172, "200 K": 0.177, "250 K": 0.18, "300 K": 0.181, "400 K": 0.183, "500 K": 0.184, "600 K": 0.184}}, "dielectric_response": {"method": "Perturbation theory in r²SCAN+rVV10 by our DFT code, on one shifted k-point, with the ions' part from the harmonic modes at Γ. One soft mode can dominate that part in a cell.", "known_error": "These weren't checked against measurements, and defect levels in a quenched cell's gap can inflate them. In 99 chalcogenide cells the electronic constant was a median 6% above that of a method in VASP, and the static one 9%. In this cell, the program warned that the k-points may be too few for this response.", "electronic_dielectric_constant": 10.9, "static_dielectric_constant": 25.8, "mean_born_charges_e": {"As": 0.05, "Ge": 2.11, "Se": -1.75}}, "run_times": ["r²SCAN+rVV10 relaxation, perturbation theory with a field and Allen–Feldman sums in our DFT code (100 atoms): 1,065 s on 16 vCPUs (AMD EPYC)."]}